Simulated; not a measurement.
{"formula": "K6Si2O7", "space_group": "P2_1/c", "property": "point defect", "of": {"defect": "interstitial K"}, "method": {"name": "r²SCAN supercell at one k-point, searched from several starting structures in PBEsol, corrected for its size, and set against HSE06's band edges", "program": "VASP 6.6.1, with our DFT code for the band edges and the permittivity, and pydefect 0.10.1 for the correction"}, "notes": ["Charges from +1 to −1 were calculated, in a supercell of 60 atoms whose images lie 10.9 Å apart. There, at one mean-value k-point, away from Γ, VASP relaxed six defect structures with PBEsol, and then, with r²SCAN, the best at each charge that the defect held. A relaxation stops, often at its first step in the second functional, once it is predicted to gain under 4 meV more in the first or 8 meV in the second, and that gain is counted. One that runs out of steps may have up to 50 meV left. The size correction (after Kumagai and Oba) uses a static permittivity of 6.3 to 7.8 by axis.", "Only its likeliest places were calculated, so a lower one may have been missed. Only the nearest neighbours are listed, so longer bonds may be left out.", "The remaining notes are on the crystal's structure and ground state.", "The gap in r²SCAN is typically 20 to 30% too narrow, by our tests."], "caution": "Some of these results are doubtful; see the notes after them.", "structure": {"cell": {"a": 6.436, "b": 8.87, "c": 10.855, "beta": 124.88}, "sites": [["K", "4e", 0.1028, 0.2179, 0.2224], ["K", "4e", 0.2931, 0.5262, 0.0454], ["K", "4e", 0.4708, 0.149, 0.0857], ["Si", "4e", 0.174, 0.636, 0.6263], ["O", "2a", 0, 0, 0], ["O", "4e", 0.0054, 0.2147, 0.4346], ["O", "4e", 0.2391, 0.5818, 0.7878], ["O", "4e", 0.4279, 0.6589, 0.6287]], "relaxed_in": "r²SCAN", "starting_structure": "a measured one from the Crystallography Open Database"}, "values": {"stable_charges": null, "transition_levels": null, "formation_energy_with_fermi_level_at_valence_band_top_eV": null, "formation_energy_with_fermi_level_in_mid_gap_eV": null}, "ground_state": {"method": "r²SCAN", "program": "our DFT code", "energy_above_hull_meV_per_atom": 0, "magnetic_order": "none"}, "notes_on_the_results": {"notes": ["The band edges are HSE06's, by our DFT code, 5.3 eV apart. Aligned by the mean electrostatic potential, HSE06's valence-band top lies 0.78 eV below r²SCAN's, and its conduction-band bottom 0.22 eV above r²SCAN's, whose gap is 4.24 eV with the supercell's settings. Unless it is said below, a deep level stays put while those edges move, so its depth changes by that edge's shift.", "The defect's levels aren't settled, since at a charge of −1 the whole cell rearranged. Started from the same rearrangement, the perfect supercell gains nothing that matters in PBEsol, so the rearrangement is the defect's own, and reaches too far for this cell.", "The study goes on without counting those runs of the defect, so none of the numbers below is settled. That leaves no calculated state at a charge of −1, though one there may be stable. It may lie far lower, so any formation energy below may be far too high, and any charge beyond those that were calculated is a guess. As the Fermi level rises through the gap, the defect's charge goes from +1 to 0. (+1/0) is shallow: no deeper state of its electron was found, and a hydrogen-like model with a calculated band mass of 0.49 free-electron masses binds it by roughly 0.14 eV.", "At a charge of +1, it has 5 O at 2.56 to 2.97 Å, 3 K at 2.79 to 3.02 Å and 1 Si at 3.04 Å.", "Formation energy, not settled: 0.33 eV with the Fermi level in mid-gap (−2.29 eV at the valence-band top and 2.82 eV at the conduction-band bottom), under the conditions of growth that favour the defect most, with a chemical potential, counted from the element at 0 K, of 0.00 eV for K, in equilibrium with elemental K. Under the conditions that favour it least, it costs 1.99 eV more. Where the energy is below zero, the defect would form until it had moved the Fermi level.", "At a charge of −1 at least one starting structure didn't settle, or rearranged the whole cell, and is left out.", "These further numbers aren't settled. A state at a charge of −1 isn't counted, since the whole cell rearranged. If it is counted, then by r²SCAN's own states, at +1 and −1, the uncounted state at a charge of −1 misses being stable by 0.51 eV."], "on_the_method": {"known_error": "This sort of defect wasn't checked systematically, but donors' levels deeper than 0.1 eV were 0.4 eV from measured ones on average, and anion vacancies' 0.6 eV; formation energies were 0.5 eV off for Schottky and Frenkel pairs, nearly all in halides, and a like calculation of neutral oxygen vacancies was 0.8 eV off."}}, "run_times": {"this_property": ["Our DFT code, r²SCAN single point (30 atoms, 24 k-points): 13 s on 4 vCPUs (AMD EPYC).", "Our DFT code, HSE06 single point (30 atoms, 12 k-points): 91 s on 16 vCPUs (AMD EPYC).", "Our DFT code, r²SCAN single point with band energies (30 atoms, 40 k-points, bands at 4 k-points): 10 s on 16 vCPUs (AMD EPYC).", "Our DFT code, r²SCAN DFPT Γ-point phonons, permittivity and Born charges with their ground state (30 atoms, 24 k-points, further k-points of its own for the field's response): 84 s on 16 vCPUs (AMD EPYC).", "pydefect, finite-size charge corrections, 7 runs: 2 to 3 s each on 4 vCPUs (Intel Xeon), summing to 15 s.", "Its runs, timed or not, include those on the perfect crystal, and any on an element, but not those behind its hull of competing phases."]}}